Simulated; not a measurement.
{"formula": "La6Rh2PtN", "space_group": "R3", "property": "relaxed structure and formation energy", "method": {"name": "r²SCAN", "program": "dft", "known_error": "On alloys and other crystals with few anions or none in our tests, it missed measured formation enthalpies by 0.05 eV per atom and volumes by 1.5% on average. Its competing phases and elements may have used any of our builds. Put on one zero, their energies agreed within 0.13 meV per atom in nine of ten, but about one magnetic run in fifty ended in another state."}, "notes": ["A learned potential took the relaxation's first steps, and DFT finished it. No distortion of lower symmetry was looked for, except any that an order of spins or orbitals brings, so the crystal may be unstable against one.", "The values with spin–orbit coupling rest on a further run, with no atom moved. All the others leave it out.", "The hull is built from a list of measured and predicted phases of these elements, in the same method. Most of those were relaxed by a learned potential and then loosely by DFT, which in a few left the potential's cell as it was.", "In our tests the cohesive energies of 22 transition metals missed by 0.4 eV per atom on average, and a compound carries its elements' errors in proportion.", "The states at the Fermi level are averaged over about 0.1 eV.", "A label such as La1 counts that element's sites, in the structure's order.", "The formation energy is relative to double hcp La, fcc Rh, fcc Pt and N₂ molecules.", "Our list of phases has no other structure of this formula, so none was compared."], "values": {"formation_energy_eV_per_atom": -0.842, "energy_above_hull_meV_per_atom": 96, "cohesive_energy_eV_per_atom": 5.34, "band_gap_eV": 0.0, "states_at_fermi_level_per_eV_per_atom": 0.8, "unenhanced_sommerfeld_coefficient_mJ_per_K2_per_mol_of_atoms": 1.88, "density_g_per_cm3": 7.36, "volume_Å3_per_atom": 28.18, "magnetic_order": "none", "formation_energy_with_spin_orbit_eV_per_atom": -0.833, "band_gap_with_spin_orbit_eV": 0.0, "states_at_fermi_level_with_spin_orbit_per_eV_per_atom": 0.79, "dimensions_of_bonding": 3, "is_polar": true, "nearest_neighbours_Å": {"La–N": 2.61, "La–Rh": 2.86, "La–Pt": 2.95}, "neighbours": {"La1": "1 N at 2.70 Å, 2 Rh at 2.90 and 2.91 Å, 1 Pt at 2.95 Å and 4 La (2 at 3.65, 1 at 3.75 and 1 at 3.85 Å)", "La2": "1 N at 2.61 Å, 2 Rh at 2.86 and 2.89 Å, 1 Pt at 3.01 Å and 4 La (3 at 3.75 and 1 at 3.85 Å)", "Rh1": "6 La (3 at 2.86 and 3 at 2.91 Å) [octahedron, angles 81 to 94°]", "Rh2": "6 La (3 at 2.89 and 3 at 2.90 Å) [octahedron, angles 78 to 98°]", "Pt": "6 La (3 at 2.95 and 3 at 3.01 Å)", "N": "6 La (3 at 2.61 and 3 at 2.70 Å) [NLa₆ octahedron, angles 85 to 93°]"}, "shortest_distances_of_other_pairs_Å": {"Rh–Pt": 3.43}, "lowest_mixture_of_other_formulas": [{"formula": "La3PtN", "space_group": "Pnma", "share_of_atoms": 0.5, "formation_energy_eV_per_atom": -1.175, "structure_is_by_analogy": true}, {"formula": "La5Rh3", "space_group": "P-1", "share_of_atoms": 0.267, "formation_energy_eV_per_atom": -0.67, "structure_is_from": "Alexandria"}, {"formula": "La4Rh3", "space_group": "I-43d", "share_of_atoms": 0.233, "formation_energy_eV_per_atom": -0.736, "structure_is_from": "the Materials Project"}], "energy_above_that_mixture_meV_per_atom": 96}, "structure": {"cell": {"a": 7.05, "c": 19.639}, "sites": [["La", "9b", 0.0042, 0.7031, 0], ["La", "9b", 0.0137, 0.3136, 0.1601], ["Rh", "3a", 0, 0, 0.4125], ["Rh", "3a", 0, 0, 0.8983], ["Pt", "3a", 0, 0, 0.587], ["N", "3a", 0, 0, 0.0861]], "relaxed_in": "r²SCAN", "before_relaxation": {"source": "a calculated one from the Alexandria database", "space_group": "R3", "cell": {"a": 7.08, "c": 19.647}, "sites": [["La", "9b", 0.0018, 0.7006, 0], ["La", "9b", 0.012, 0.3118, 0.1596], ["Rh", "3a", 0, 0, 0.4123], ["Rh", "3a", 0, 0, 0.8992], ["Pt", "3a", 0, 0, 0.5854], ["N", "3a", 0, 0, 0.0875]]}}, "notes_on_the_results": {"notes": ["No lower state came from starting with parallel or opposed spins."]}, "run_times": {"relaxation_and_ground_state": ["The learned potential PET-MAD, first guess at the structure, which DFT may not use (10 atoms): 10 s on 4 vCPUs (Intel Xeon).", "r²SCAN single point, 15 runs (10 atoms): from 11 s (5×5×5 k-mesh, light settings) to 48 s (5×5×5 k-mesh, spin-polarised, light settings) on 4 vCPUs (AMD EPYC), summing to 8.0 min.", "r²SCAN single point, 6 runs: from 17 s (10 atoms, 7×7×7 k-mesh) to 54 s (10 atoms, 5×5×5 k-mesh, spin-polarised, light settings) on 16 vCPUs (AMD EPYC), summing to 3.7 min.", "r²SCAN relaxation (10 atoms, 162 k-points, 7 steps): 21 s on 16 vCPUs (AMD EPYC).", "r²SCAN single point with band energies (10 atoms, 196 k-points, bands at 138 k-points): 25 s on 16 vCPUs (AMD EPYC).", "r²SCAN single point with density of states (10 atoms, 4×4×4 k-mesh, 8×8×8 k-mesh for the density of states): 15 s on 16 vCPUs (AMD EPYC).", "r²SCAN+SOC single point with density of states (10 atoms, 4×4×4 k-mesh, 8×8×8 k-mesh for the density of states): 52 s on 16 vCPUs (AMD EPYC).", "Together these used 2.0 vCPU-hours."]}}